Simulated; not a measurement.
{"formula": "Sr2Rh4GaSb3", "space_group": "P-4m2", "property": "orbital make-up of the electronic states", "method": {"name": "r²SCAN, with Löwdin's projections of the states", "program": "our DFT code", "known_error": "In our tests on 61 crystals, our DFT code and VASP agreed within 0.05 eV on a centre and 1 point on a share nine times in ten, but another choice of orbitals often changes a share by 10 to 60% of itself, and typically moves a centre by 0.1 eV, or by 0.3 for an early metal's d and 0.7 for a metal's p."}, "notes": ["Our DFT code projects the states on free atoms' orbitals, made orthogonal by Löwdin's method, and our own script averages over energy, so counts and shares are approximate.", "A shell's centre is the mean energy of the middle 80% of its filled states, over all its element's atoms, and its marks are the means around their 10% and 90% points. Its count includes its share of the bonds, so a formally empty shell has one too.", "Energies are from the Fermi level, and states are counted down to −12 eV, or −17 for Ga 4s, Ga 4p, Sb 5s and Sb 5p. A shell may have gaps between its marks, so its centre is a mean and needn't be a level. Weight in a distant band can pull a mark far out, and the centre too.", "Densities of states are of both spins, and are converged to about 5%, except beside narrow peaks and in dips. Those at the Fermi level are averaged over about 0.1 eV, so beside a steep edge they take in its tail.", "The rest of the states lies in shells that aren't named, such as most elements' outer s, or in no orbital, as between the atoms. Most metals' empty p shells aren't projected on, so their neighbours' counts and shares take in part of that weight.", "The empty d shell of Sr is projected on for the shares, and not for the counts.", "The d shell of Sr is wide enough to take in part of the neighbours' states, so its weight at the Fermi level can be too high.", "These states are calculated without spin–orbit coupling, which would split Sb 5p."], "values": {"filled_shells": {"Rh 4d": {"electrons_per_atom": 8.6, "centre_eV": -2.55, "lower_mark_eV": -4.5, "upper_mark_eV": -1.1}, "Ga 4s": {"electrons_per_atom": 1.3, "centre_eV": -6.54, "lower_mark_eV": -8.3, "upper_mark_eV": -2.3}, "Ga 4p": {"electrons_per_atom": 2.2, "centre_eV": -3.0, "lower_mark_eV": null, "upper_mark_eV": -0.3}, "Sb 5s": {"electrons_per_atom": 1.6, "centre_eV": -10.19, "lower_mark_eV": -10.9, "upper_mark_eV": -5.8}, "Sb 5p": {"electrons_per_atom": 3.5, "centre_eV": -3.73, "lower_mark_eV": -5.4, "upper_mark_eV": -0.8}}, "states_at_the_fermi_level_per_eV_per_atom": 0.67, "mean_states_per_eV_per_atom_in_ranges_from_the_fermi_level": {"−1.5 to 0 eV": 0.55, "−0.3 to 0 eV": 0.65, "0 to 0.3 eV": 0.68, "0 to 1.5 eV": 0.47}, "shares_at_the_fermi_level_percent": {"Rh 4d": 45, "Sb 5p": 22, "Sr 4d": 16, "Ga 4p": 9, "Sb 5s": 2, "Ga 4s": 1, "the rest": 6}, "states_at_the_fermi_level_per_eV_per_atom_of_its_element": {"Sr 4d": 0.53, "Rh 4d": 0.75, "Ga 4s": 0.057, "Ga 4p": 0.59, "Sb 5s": 0.034, "Sb 5p": 0.5}}, "structure": {"cell": {"a": 4.439, "c": 10.762}, "sites": [["Sr", "2g", 0, 0.5, 0.2555], ["Rh", "1a", 0, 0, 0], ["Rh", "1b", 0.5, 0.5, 0], ["Rh", "2g", 0, 0.5, 0.6237], ["Ga", "1c", 0.5, 0.5, 0.5], ["Sb", "1d", 0, 0, 0.5], ["Sb", "2g", 0, 0.5, 0.8665]], "relaxed_in": "r²SCAN", "starting_structure": "a calculated one from the Alexandria database"}, "ground_state": {"method": "r²SCAN", "program": "our DFT code", "energy_above_hull_meV_per_atom": 17, "magnetic_order": "none"}, "notes_on_the_results": {"notes": ["Part of Ga 4p lies far down, among the s bands, which pull its lower mark down to −7.7 eV, so that isn't given as a value.", "Within 1.5 eV of the Fermi level the density of states, per eV and atom and averaged over about 0.1 eV, is highest (0.79) at the lower end of that range. Within 1.5 eV of the Fermi level it is lowest (0.30) at the upper end of that range."]}, "run_times": {"this_property": ["Our DFT code, r²SCAN single point with density of states, 2 runs (10 atoms, 256 k-points, 1,350-point k-mesh for the density of states): 37 to 40 s each on 16 vCPUs (AMD EPYC).", "Of these, the runs added for the analysis of the shells (methods run: r²SCAN) used 11 vCPU-minutes.", "Of these, the runs added for the analysis of the Fermi level (methods run: r²SCAN) used 9.9 vCPU-minutes.", "A calculation may also rest on runs that weren't added for it."]}}